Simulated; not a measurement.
{"formula": "MnFe2Ti3(PO4)6", "space_group": "P1", "property": "band gap and magnetic moments under pressure", "method": {"name": "r²SCAN+U (U = 1.7 eV on Mn, 2.5 eV on Fe and 1.4 eV on Ti), from cells of slightly less and more volume with the shape and atoms relaxed, at 0 K", "program": "dft", "known_error": "In our tests of r²SCAN on nine mostly stiff crystals without moments, the gap's dE/d ln V was on average 1.0 eV from the measured one and its dE/dP 7 meV per GPa, though a soft crystal's error per GPa can be many times that, and those tests say nothing of a magnet's slopes."}, "notes": ["The remaining notes are on the crystal's structure and ground state.", "In our tests on oxides, the gap in r²SCAN with a U missed measured ones by 0.5 eV on average, and was about as often too wide as too narrow.", "r²SCAN+U can choose the wrong magnetic order, or give one to a crystal that really has none.", "With a U, an order of the d orbitals can distort a crystal far more than it really does."], "caution": "Some of these results are doubtful; see the notes after them.", "structure": {"cell": {"a": 8.443, "b": 8.518, "c": 8.519, "alpha": 60.83, "beta": 61.1, "gamma": 61.12}, "sites": [["Mn", "1a", 0, 0, 0], ["Fe", "1a", 0.1384, 0.1439, 0.1405], ["Fe", "1a", 0.6404, 0.6451, 0.6419], ["Ti", "1a", 0.2844, 0.289, 0.2864], ["Ti", "1a", 0.4973, 0.4993, 0.4972], ["Ti", "1a", 0.7876, 0.7932, 0.7908], ["P", "1a", 0.0966, 0.6831, 0.4006], ["P", "1a", 0.1943, 0.599, 0.8956], ["P", "1a", 0.3988, 0.1008, 0.6829], ["P", "1a", 0.5935, 0.8995, 0.1921], ["P", "1a", 0.6822, 0.4027, 0.0994], ["P", "1a", 0.8958, 0.195, 0.5958], ["O", "1a", 0.025, 0.6533, 0.8319], ["O", "1a", 0.0574, 0.2008, 0.4011], ["O", "1a", 0.1035, 0.8714, 0.2445], ["O", "1a", 0.1401, 0.5227, 0.334], ["O", "1a", 0.1754, 0.7481, 0.9524], ["O", "1a", 0.1972, 0.4049, 0.0576], ["O", "1a", 0.2433, 0.1036, 0.8718], ["O", "1a", 0.2477, 0.6152, 0.4907], ["O", "1a", 0.3337, 0.1437, 0.5209], ["O", "1a", 0.3907, 0.5661, 0.7348], ["O", "1a", 0.3976, 0.0605, 0.1962], ["O", "1a", 0.4862, 0.2529, 0.617], ["O", "1a", 0.5224, 0.3344, 0.1408], ["O", "1a", 0.5569, 0.9038, 0.7017], ["O", "1a", 0.5609, 0.7373, 0.3855], ["O", "1a", 0.6137, 0.489, 0.2516], ["O", "1a", 0.6483, 0.8374, 0.0233], ["O", "1a", 0.699, 0.5615, 0.9033], ["O", "1a", 0.7359, 0.3904, 0.5604], ["O", "1a", 0.7436, 0.9576, 0.1726], ["O", "1a", 0.8327, 0.0269, 0.6479], ["O", "1a", 0.8733, 0.2483, 0.1042], ["O", "1a", 0.8975, 0.7007, 0.5571], ["O", "1a", 0.9532, 0.173, 0.7465]], "relaxed_in": "r²SCAN+U (U = 1.7 eV on Mn, 2.5 eV on Fe and 1.4 eV on Ti)", "starting_structure": "a calculated one from the Materials Project"}, "values": {"gap_slope_with_pressure_meV_per_GPa": null, "gap_slope_with_log_volume_eV": null, "least_direct_gap_slope_with_log_volume_eV": null, "log_moment_slope_with_log_volume": -0.01, "hydrostatic_bulk_modulus_GPa": 126}, "ground_state": {"method": "r²SCAN+U", "program": "dft", "energy_above_hull_meV_per_atom": 26, "band_gap_eV": 1.16, "magnetic_order": "antiferromagnetic"}, "notes_on_the_results": {"notes": ["With 2% less and more volume (steps of 0.02 in ln V), and the shape and atoms relaxed, in the same magnetic order, the pressure changes by +2.59 and −2.44 GPa, which is a bulk modulus of 126 GPa. Each 1% of volume changes a by 0.34%, b by 0.43% and c by 0.43%, and the angles too.", "The r²SCAN+U gap changes by −8 meV when squeezed and by +32 meV when stretched. Those make no single slope. The squeezed side alone gives a dE/d ln V of 0.40 eV and the stretched side 1.60, and neither counts as a result.", "The least direct gap changes by −7 meV when squeezed and by +32 meV when stretched. Those make no single slope. The squeezed side alone gives a dE/d ln V of 0.35 eV and the stretched side 1.60, and neither counts as a result.", "The integral of the spin density's size, which is 0.36 μB per atom, changes by +0.03% when squeezed and by −0.01% when stretched, so d ln m/d ln V is −0.01.", "The remaining notes are on the crystal's structure and ground state.", "The crystal's structure is within 0.1 Å of space group R3.", "The crystal's relaxation began in space group R3 with 36 atoms in the primitive cell, and didn't keep that symmetry."]}, "run_times": {"this_property": ["r²SCAN+U relaxation in a fixed cell, 9 runs (72 atoms, 60 k-points, spin-polarised): from 12 min (4 steps) to 40 min (6 steps) on 16 vCPUs, summing to 3.6 h.", "r²SCAN+U single point with band energies, 3 runs (72 atoms, 60 k-points, bands at 47 k-points, spin-polarised): 3.8 to 9.9 min each on 16 vCPUs, summing to 18 min.", "Together these used 62 vCPU-hours."]}}